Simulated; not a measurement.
{"material": "amorphous SiO₂/largely crystalline HfO₂ with an oxide layer of 75% Ta and 25% Cs", "family": "dipole layers between amorphous silica and largely crystalline hafnia", "design": {"dopant": "Ta", "codopant": "Cs", "share": 25}, "added_cations_1e14_per_cm2": {"Cs": 1.81, "Ta": 5.44}, "method": "Learned potentials made this structure. NEP89 quenched the two films, and PET-MAD relaxed them, and then, with every mass set to 25 u, melted the middle of the stack at 5000 K, held it at 3200 K for 4.5 ps, cooled it to 1400 K in 9 ps and then to 100 K, and relaxed it. r²SCAN at 500 eV (PAW, Γ point, dipole correction) then relaxed it for up to 12 steps, towards 0.12 eV/Å. Atoms tagged 0 stayed where the potentials put them, and those tagged 2 moved as one body. The undoped stacks' and crystalline oxides' values were calculated beforehand in the DFT code, with the same PAW files. A threshold shift is the vacuum step of a blank, which is the same stack with a layer of HfO₂, less this stack's.", "check_against_measurements": "This method missed its check: for six elements, differences between mean shifts were 0.32 V off, where 0.25 was allowed and predicting no change gives 0.44. That supports a large change's direction, and not its size. The other quantities are unchecked. No measured shift was compared for Cs.", "limits": "There is no silicon channel, gate metal or fixed charge, and the layer was put at the interface by hand. The potentials have no explicit long-range electrostatics. PET-MAD's energies favour large dipoles more than r²SCAN's do, so it probably exaggerates differences between layers. The slab's free faces can set its gap. The melt's height is fixed by an assumed volume for each oxide, which the added thickness mostly repeats.", "note": "This is one small glass. Its step scatters from glass to glass by 0.6 to 1.2 V, depending on the layer, so only the mean of many is a prediction. A state's shares are as the DFT code divides it among the atoms, and another division would give other shares.", "zero_of_the_shifts": "The blank only adds HfO₂ to HfO₂, which should shift nothing, yet its vacuum step lies 0.26 ± 0.05 V from that of the stack with no layer, for an unknown cause. So the zero of these shifts is unsure by about that much, and those from the blank were mostly more negative than the measured ones.", "threshold_shift_of_all_cells_V": {"mean": -0.837, "standard_error": 0.093, "cells": 128, "mean_from_the_stack_with_no_layer": -0.572}, "r2SCAN": {"vacuum_step_hafnia_less_silica_eV": -2.337, "slab_gap_eV": 3.715, "highest_filled_state_shares": {"O": 0.93, "Si": 0.02, "Hf": 0.0, "Ta": 0.05, "Cs": 0.01}, "lowest_empty_state_shares": {"O": 0.38, "Si": 0.01, "Hf": 0.27, "Ta": 0.35, "Cs": 0.0}, "threshold_shift_V": 1.57, "largest_force_left_eV_per_angstrom": 0.056, "dopants": {"Cs": {"effective_coordination_number": 7.53, "oxygen_bond_angstrom": 3.112, "share_of_its_oxygens_on_Si": 0.61, "share_of_its_oxygens_on_Hf": 0.28}, "Ta": {"effective_coordination_number": 4.46, "oxygen_bond_angstrom": 1.902, "share_of_its_oxygens_on_Si": 0.37, "share_of_its_oxygens_on_Hf": 0.48}}, "Si_O_Si_bridges": 43, "oxygens_on_one_Si": 10, "O_O_bonds": 0}, "structure_from_the_learned_potentials": {"cell_angstrom": [10.5, 10.5, 30.0], "elements": "O Si Si O O Si Si O O Si O O O O O O Si Si O O O O O Si O O O O O Si O O Si Si Si O O O O O Si O Si O O Si O Si O O O O O O Si Si Si O Si O Si O O O O O Si Si Si O O O O O Hf O O O O O Hf O Hf O Hf O O O O Hf O O O O O Hf O Hf Hf O Hf O O Hf Hf O O O O Hf O O Hf O O Hf Hf O Hf Hf O Hf Hf O O O Hf O O O O Hf O Hf O O Hf Hf O O O O O O O O Ta Ta O O O Cs O O O O Cs O O O Ta O O O Ta Ta O Ta", "tags": "100010010110110111110011000011111010011100101100100110011100101100100111222212212121221211222221122221211212112212211212111111212112211222111111111111111111111111111111", "positions_angstrom": [[9.542, 3.434, 13.132], [0.858, 0.258, 6.647], [0.683, 7.931, 6.299], [0.767, 7.976, 7.929], [7.17, 4.379, 16.416], [5.648, 7.048, 6.553], [1.409, 3.101, 6.712], [4.832, 6.693, 12.961], [6.904, 7.275, 5.501], [3.875, 5.734, 13.905], [9.222, 2.512, 15.73], [8.52, 2.298, 8.174], [4.626, 4.333, 14.18], [5.767, 4.591, 11.811], [2.857, 6.079, 8.019], [0.472, 3.835, 10.744], [1.652, 6.414, 12.221], [5.49, 3.54, 13.024], [9.192, 7.73, 11.179], [1.921, 8.964, 10.241], [10.346, 3.455, 6.454], [1.143, 9.414, 5.765], [2.147, 1.914, 10.809], [9.439, 9.321, 11.14], [4.306, 6.373, 5.898], [8.108, 4.556, 6.953], [7.948, 8.412, 7.586], [8.141, 2.042, 5.701], [8.13, 10.168, 11.515], [7.674, 2.589, 9.525], [8.77, 5.223, 11.519], [1.721, 6.318, 10.596], [5.401, 6.138, 11.517], [8.178, 8.204, 5.965], [6.709, 10.456, 10.754], [1.36, 10.481, 8.17], [1.685, 6.778, 5.771], [2.995, 4.218, 9.94], [6.534, 9.326, 9.604], [2.141, 7.908, 12.632], [8.206, 0.493, 6.255], [6.148, 6.028, 7.702], [9.546, 3.813, 11.558], [6.993, 0.261, 7.35], [2.795, 10.345, 12.329], [1.746, 9.253, 11.833], [1.627, 2.932, 8.299], [8.802, 3.104, 6.778], [9.951, 9.594, 9.635], [5.395, 8.51, 7.283], [6.852, 3.969, 9.204], [8.677, 2.727, 10.768], [4.341, 6.391, 10.311], [9.749, 0.4, 6.769], [2.838, 5.842, 6.425], [1.749, 3.172, 9.913], [8.267, 6.509, 10.719], [6.758, 6.904, 11.146], [6.639, 9.308, 8.018], [1.596, 1.596, 6.079], [10.094, 6.666, 14.442], [2.412, 4.269, 6.139], [5.494, 10.42, 11.786], [6.739, 1.391, 9.999], [9.667, 7.594, 5.776], [8.064, 9.692, 5.26], [2.983, 5.796, 9.641], [0.899, 9.18, 9.02], [7.376, 5.182, 8.27], [8.355, 6.132, 9.145], [6.187, 6.246, 18.885], [4.203, 0.731, 9.494], [4.715, 6.5, 22.929], [4.385, 8.25, 24.74], [3.236, 10.0, 24.314], [7.194, 4.75, 24.693], [8.978, 3.174, 19.479], [9.638, 8.253, 24.737], [7.236, 10.004, 22.734], [1.134, 2.656, 18.831], [0.572, 1.25, 23.207], [9.156, 8.023, 14.272], [5.829, 4.75, 23.215], [6.026, 8.052, 20.965], [3.239, 3.0, 24.311], [1.941, 4.756, 24.69], [2.517, 8.728, 16.586], [7.242, 6.494, 22.732], [3.337, 4.876, 20.552], [7.454, 10.109, 20.678], [4.712, 3.0, 22.921], [4.711, 10.003, 22.929], [9.964, 6.504, 22.924], [1.94, 1.25, 24.68], [9.637, 4.756, 24.74], [2.141, 9.991, 20.555], [1.246, 6.872, 18.692], [8.492, 6.501, 24.317], [5.827, 1.252, 23.218], [9.635, 1.246, 24.735], [8.491, 3.001, 24.322], [5.878, 8.628, 17.326], [1.987, 3.004, 22.727], [2.212, 3.124, 20.628], [2.561, 3.3, 17.415], [7.242, 3.001, 22.736], [3.32, 1.188, 20.921], [9.963, 3.004, 22.932], [0.783, 1.273, 21.049], [9.962, 1.496, 19.486], [9.957, 10.0, 22.919], [7.196, 8.25, 24.686], [10.054, 7.842, 19.318], [1.987, 9.998, 22.726], [1.991, 6.5, 22.727], [7.443, 2.948, 20.646], [7.41, 6.529, 20.619], [4.381, 1.255, 24.739], [4.926, 8.013, 19.107], [3.239, 6.499, 24.315], [3.721, 6.796, 18.034], [4.715, 1.282, 19.421], [2.128, 6.37, 20.586], [3.322, 10.316, 18.8], [0.881, 4.739, 21.097], [0.671, 10.106, 18.958], [0.578, 4.754, 23.212], [9.22, 8.3, 17.508], [1.944, 8.252, 24.684], [3.599, 2.877, 19.063], [0.782, 8.25, 21.02], [8.49, 10.0, 24.316], [7.193, 1.255, 24.694], [1.898, 10.4, 17.282], [5.889, 9.96, 19.37], [4.384, 4.746, 24.734], [0.576, 8.254, 23.209], [5.825, 8.252, 23.215], [8.25, 0.272, 18.704], [6.063, 1.366, 21.026], [6.614, 4.744, 21.116], [6.839, 3.07, 13.778], [4.419, 4.213, 17.036], [3.423, 6.514, 15.226], [8.546, 8.493, 20.545], [0.194, 9.675, 12.137], [3.886, 1.014, 11.18], [8.401, 3.71, 14.764], [4.576, 2.399, 12.373], [0.282, 10.307, 15.972], [0.548, 7.264, 15.638], [1.454, 2.195, 13.813], [6.223, 3.063, 18.968], [5.53, 1.031, 17.346], [1.735, 4.947, 16.715], [9.079, 6.195, 19.667], [4.81, 9.302, 14.413], [0.261, 6.236, 13.027], [9.192, 5.454, 14.954], [2.524, 1.596, 16.458], [6.012, 4.55, 17.81], [2.628, 5.33, 12.927], [3.31, 8.196, 20.402], [8.647, 1.186, 21.047], [6.797, 10.245, 17.477], [2.286, 6.785, 16.814], [7.858, 10.101, 15.856], [9.445, 9.063, 15.852]]}, "structure_after_r2SCAN": {"cell_angstrom": [10.5, 10.5, 30.0], "elements": "O Si Si O O Si Si O O Si O O O O O O Si Si O O O O O Si O O O O O Si O O Si Si Si O O O O O Si O Si O O Si O Si O O O O O O Si Si Si O Si O Si O O O O O Si Si Si O O O O O Hf O O O O O Hf O Hf O Hf O O O O Hf O O O O O Hf O Hf Hf O Hf O O Hf Hf O O O O Hf O O Hf O O Hf Hf O Hf Hf O Hf Hf O O O Hf O O O O Hf O Hf O O Hf Hf O O O O O O O O Ta Ta O O O Cs O O O O Cs O O O Ta O O O Ta Ta O Ta", "tags": "100010010110110111110011000011111010011100101100100110011100101100100111222212212121221211222221122221211212112212211212111111212112211222111111111111111111111111111111", "positions_angstrom": [[9.647, 3.296, 13.064], [0.858, 0.258, 6.647], [0.683, 7.931, 6.299], [0.767, 7.976, 7.929], [7.339, 4.196, 16.284], [5.648, 7.048, 6.553], [1.409, 3.101, 6.712], [4.986, 6.621, 12.882], [6.904, 7.275, 5.501], [4.052, 5.63, 13.793], [9.281, 2.189, 15.605], [8.52, 2.298, 8.174], [4.786, 4.232, 14.096], [5.899, 4.513, 11.738], [2.857, 6.079, 8.019], [0.58, 3.779, 10.753], [1.764, 6.298, 12.178], [5.614, 3.43, 12.922], [9.304, 7.684, 11.154], [1.922, 8.907, 10.233], [10.346, 3.455, 6.454], [1.143, 9.414, 5.765], [2.256, 1.849, 10.749], [9.495, 9.284, 11.156], [4.306, 6.373, 5.898], [8.108, 4.556, 6.953], [7.948, 8.412, 7.586], [8.141, 2.042, 5.701], [8.182, 10.118, 11.547], [7.685, 2.592, 9.521], [8.886, 5.188, 11.513], [1.802, 6.251, 10.558], [5.524, 6.058, 11.435], [8.178, 8.204, 5.965], [6.78, 10.427, 10.759], [1.36, 10.481, 8.17], [1.685, 6.778, 5.771], [3.093, 4.16, 9.899], [6.606, 9.308, 9.608], [2.163, 7.808, 12.621], [8.206, 0.493, 6.255], [6.148, 6.028, 7.702], [9.639, 3.764, 11.52], [6.993, 0.261, 7.35], [2.865, 10.245, 12.296], [1.787, 9.166, 11.829], [1.627, 2.932, 8.299], [8.802, 3.104, 6.778], [9.973, 9.622, 9.658], [5.395, 8.51, 7.283], [6.852, 3.969, 9.204], [8.739, 2.726, 10.714], [4.437, 6.321, 10.258], [9.749, 0.4, 6.769], [2.838, 5.842, 6.425], [1.836, 3.128, 9.893], [8.383, 6.46, 10.689], [6.866, 6.85, 11.084], [6.639, 9.308, 8.018], [1.596, 1.596, 6.079], [10.252, 6.383, 14.419], [2.412, 4.269, 6.139], [5.563, 10.355, 11.787], [6.775, 1.386, 10.042], [9.667, 7.594, 5.776], [8.064, 9.692, 5.26], [3.059, 5.741, 9.607], [0.899, 9.18, 9.02], [7.376, 5.182, 8.27], [8.43, 6.079, 9.117], [6.468, 6.102, 18.726], [4.278, 0.53, 9.459], [5.078, 6.315, 22.735], [4.748, 8.065, 24.546], [3.599, 9.815, 24.12], [7.557, 4.565, 24.5], [9.254, 2.983, 19.268], [10.001, 8.068, 24.543], [7.599, 9.818, 22.54], [1.405, 2.49, 18.645], [0.936, 1.065, 23.014], [9.272, 7.69, 14.221], [6.192, 4.564, 23.022], [6.343, 7.898, 20.79], [3.602, 2.815, 24.118], [2.304, 4.57, 24.496], [2.755, 8.53, 16.447], [7.605, 6.309, 22.538], [3.679, 4.67, 20.307], [7.773, 9.932, 20.482], [5.075, 2.815, 22.727], [5.074, 9.818, 22.736], [10.326, 6.319, 22.73], [2.303, 1.065, 24.486], [10.0, 4.57, 24.547], [2.469, 9.801, 20.362], [1.516, 6.668, 18.542], [8.855, 6.316, 24.123], [6.19, 1.067, 23.025], [9.998, 1.061, 24.542], [8.854, 2.816, 24.128], [6.16, 8.446, 17.145], [2.35, 2.819, 22.534], [2.529, 2.926, 20.424], [2.804, 3.105, 17.215], [7.606, 2.816, 22.542], [3.658, 0.98, 20.725], [10.326, 2.819, 22.738], [1.117, 1.113, 20.861], [10.258, 1.314, 19.314], [10.32, 9.815, 22.725], [7.559, 8.065, 24.492], [10.341, 7.644, 19.177], [2.35, 9.812, 22.533], [2.354, 6.315, 22.534], [7.738, 2.763, 20.445], [7.702, 6.36, 20.433], [4.744, 1.07, 24.546], [5.222, 7.863, 18.914], [3.602, 6.314, 24.121], [3.981, 6.614, 17.916], [5.029, 1.082, 19.21], [2.488, 6.179, 20.388], [3.646, 10.09, 18.597], [1.236, 4.557, 20.903], [0.982, 9.935, 18.788], [0.941, 4.569, 23.019], [9.451, 8.174, 17.422], [2.307, 8.067, 24.49], [3.865, 2.633, 18.84], [1.106, 8.065, 20.84], [8.853, 9.815, 24.122], [7.556, 1.07, 24.501], [2.164, 10.216, 17.098], [6.211, 9.779, 19.179], [4.746, 4.561, 24.541], [0.94, 8.069, 23.015], [6.188, 8.066, 23.022], [8.555, 0.106, 18.539], [6.386, 1.174, 20.83], [6.928, 4.56, 20.926], [6.956, 2.921, 13.664], [4.626, 4.067, 16.9], [3.622, 6.402, 15.118], [8.855, 8.304, 20.397], [0.248, 9.616, 12.168], [3.958, 0.896, 11.122], [8.528, 3.471, 14.695], [4.664, 2.321, 12.276], [0.568, 10.071, 15.801], [0.722, 7.078, 15.571], [1.586, 2.115, 13.703], [6.467, 2.894, 18.804], [5.873, 0.849, 17.145], [1.978, 4.761, 16.536], [9.374, 5.997, 19.503], [5.019, 9.22, 14.333], [0.418, 5.973, 13.005], [9.458, 5.139, 15.012], [2.796, 1.404, 16.266], [6.212, 4.4, 17.682], [2.812, 5.24, 12.817], [3.627, 8.023, 20.251], [8.973, 1.008, 20.877], [7.123, 10.049, 17.278], [2.519, 6.6, 16.704], [8.151, 9.862, 15.663], [9.735, 8.809, 15.714]]}, "run_times": ["melt and quench of 2 cells with the learned potential PET-MAD, 64 runs (168 atoms): 2,110 to 6,771 s each on 4 vCPUs (AMD EPYC, Intel Xeon).", "r²SCAN relaxation, 128 runs (168 atoms): 144 to 1,174 s each on 16 vCPUs (AMD EPYC, Intel Xeon).", "HSE06 single point, 4 runs (168 atoms): 467 to 1,101 s each on 16 vCPUs (AMD EPYC)."]}